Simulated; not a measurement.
{"formula": "Mn2CoAl2B2", "space_group": "Cmmm", "property": "surface energy and work function", "of": {"face": "(1 1 0)", "termination": "Al, with B at 0.40 Å beneath it as cut"}, "method": {"name": "r²SCAN on a slab", "program": "dft", "known_error": "In our r²SCAN tests on four faces of Fe and Ni, work functions were 0.25 to 1.0 eV too low, and Fe's mean surface energy matched measurement; other magnets' are untested."}, "notes": ["The slab was started in the crystal's magnetic order, and no other was tried at the face.", "The surface stress is rough: in our test on one face of a metal, it went from 0.8 to 1.9 N/m with the mesh and the thickness.", "The moments are sizes, for each element's outermost atoms, however deep those lie. Each is within a sphere whose radius is about 0.4 of its atom's shortest bond, so a change in that bond at the face changes the value by that alone.", "The slab is bare and stoichiometric. A learned potential (PET-OMat) chose its cut and starting positions, from which r²SCAN relaxed it. A reconstruction may have been missed, and no other thickness was tried.", "The remaining notes are on the crystal's structure and ground state.", "r²SCAN puts the magnetic metals Cr, Fe and Co too low in energy beside many of their compounds, so one that has been made can seem unstable, most of all where that element is among its competing phases.", "r²SCAN can give a metal moments that are too large, or that the real one lacks, and can choose the wrong order."], "structure": {"cell": {"a": 2.949, "b": 16.752, "c": 2.871}, "sites": [["Mn", "4i", 0, 0.1806, 0], ["Co", "2a", 0, 0, 0], ["Al", "4j", 0, 0.4182, 0.5], ["B", "4j", 0, 0.2793, 0.5]], "relaxed_in": "r²SCAN", "starting_structure": "a calculated one, made by putting other elements into a structure from the Materials Project or the Crystallography Open Database and relaxing it with the learned potential PET-OMat", "slab": {"atoms": 56, "thickness_A": 11.6, "surface_cell": {"a": 5.74, "b": 8.5, "gamma": 90.0}}}, "values": {"surface_energy_J_per_m2": 2.74, "work_function_eV": 4.39, "tensile_surface_stress_averaged_over_directions_N_per_m": 2.1, "outer_atoms_move_out_from_slab_middle_A": {"Al": -0.11}, "moment_within_spheres_of_topmost_atoms_μB": {"Mn": 3.31, "Co": 0.86}, "their_moment_within_spheres_in_the_crystal_μB": {"Mn": 2.33, "Co": 0.76}}, "ground_state": {"method": "r²SCAN", "program": "dft", "energy_above_hull_meV_per_atom": 19, "magnetic_order": "antiferromagnetic"}, "notes_on_the_results": {"notes": ["The cut breaks 16.4 Co–Al (2.47 Å), 16.4 Mn–Al (2.64 Å), 16.4 Mn–B (2.16 Å), 12.3 Al–Al (2.74 to 2.95 Å), 12.3 Mn–Mn (2.75 to 2.95 Å) and 4.1 B–B (1.77 Å) bonds per nm², for the two new faces together."]}, "run_times": {"this_property": ["The learned potential PET-OMat, first guess at the structure, which DFT may not use (14 atoms): 6 s on 4 vCPUs (AMD EPYC).", "The learned potential PET-OMat, screening and relaxations of candidate slabs, 5 runs: from 28 s (at most 96 atoms, 1 face) to 3.8 min (at most 96 atoms, 12 faces) on 16 vCPUs, summing to 7.4 min.", "r²SCAN relaxation in a fixed cell, 4 runs (spin-polarised, cell with vacuum): from 43 s (28 atoms, 91 k-points, 5 steps) to 3.9 min (56 atoms, 39 k-points, 6 steps) on 16 vCPUs (Intel Xeon), summing to 8.8 min.", "r²SCAN single point, 8 runs (spin-polarised): from 22 s (14 atoms, 1,520 k-points) to 4.7 min (56 atoms, 76 k-points, cell with vacuum) on 16 vCPUs, summing to 19 min.", "Together these used 9.3 vCPU-hours.", "These runs were for 4 cuts of its faces together."]}}